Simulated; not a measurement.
{"formula": "ScHfRuIr", "space_group": "F-43m", "property": "orbital make-up of the electronic states", "method": {"name": "r²SCAN, with Löwdin's projections of the states", "program": "our DFT code", "known_error": "In our tests on 61 crystals, our DFT code and VASP agreed within 0.05 eV on a centre and 1 point on a share nine times in ten, but another choice of orbitals often changes a share by 10 to 60% of itself, and typically moves a centre by 0.1 eV, or by 0.3 for an early metal's d and 0.7 for a metal's p."}, "notes": ["Our DFT code projects the states on free atoms' orbitals, made orthogonal by Löwdin's method, and our own script averages over energy, so counts and shares are approximate.", "A shell's centre is the mean energy of the middle 80% of its filled states, over all its element's atoms, and its marks are the means around their 10% and 90% points. Its count includes its share of the bonds, so a formally empty shell has one too.", "Energies are from the Fermi level, and states are counted down to −12 eV, or −17 for Sc 3d and Hf 5d. A shell may have gaps between its marks, so its centre is a mean and needn't be a level. Weight in a distant band can pull a mark far out, and the centre too.", "Densities of states are of both spins, and are converged to about 5%, except beside narrow peaks and in dips. Those at the Fermi level are averaged over about 0.1 eV, so beside a steep edge they take in its tail.", "The rest of the states lies in shells that aren't named, such as most elements' outer s, or in no orbital, as between the atoms. Most metals' empty p shells aren't projected on, so their neighbours' counts and shares take in part of that weight.", "The d shell of Sc is wide enough to take in part of the neighbours' states, so its weight in the filled states and at the Fermi level can be too high.", "These states are calculated without spin–orbit coupling, which would split Hf 5d and Ir 5d."], "structure": {"cell": {"a": 6.445}, "sites": [["Sc", "4a", 0, 0, 0], ["Hf", "4b", 0.5, 0.5, 0.5], ["Ru", "4c", 0.25, 0.25, 0.25], ["Ir", "4d", 0.75, 0.75, 0.75]], "relaxed_in": "r²SCAN", "starting_structure": "a calculated one from the Alexandria database"}, "values": {"filled_shells": {"Sc 3d": {"electrons_per_atom": 1.8, "centre_eV": -3.05, "lower_mark_eV": -5.0, "upper_mark_eV": -1.2}, "Hf 5d": {"electrons_per_atom": 2.9, "centre_eV": -3.34, "lower_mark_eV": -5.1, "upper_mark_eV": -1.3}, "Ru 4d": {"electrons_per_atom": 7.5, "centre_eV": -2.73, "lower_mark_eV": -4.6, "upper_mark_eV": -1.7}, "Ir 5d": {"electrons_per_atom": 8.0, "centre_eV": -3.66, "lower_mark_eV": -4.8, "upper_mark_eV": -2.0}}, "states_at_the_fermi_level_per_eV_per_atom": 0.2, "mean_states_per_eV_per_atom_in_ranges_from_the_fermi_level": {"−1.5 to 0 eV": 0.29, "−0.3 to 0 eV": 0.13, "0 to 0.3 eV": 0.26, "0 to 1.5 eV": 0.79}, "shares_at_the_fermi_level_percent": {"Ru 4d": 29, "Ir 5d": 22, "Hf 5d": 21, "Sc 3d": 13, "the rest": 14}, "states_at_the_fermi_level_per_eV_per_atom_of_its_element": {"Sc 3d": 0.1, "Hf 5d": 0.16, "Ru 4d": 0.23, "Ir 5d": 0.18}}, "ground_state": {"method": "r²SCAN", "program": "our DFT code", "energy_above_hull_meV_per_atom": 0, "magnetic_order": "none"}, "notes_on_the_results": {"notes": ["Within 1.5 eV of the Fermi level the density of states, per eV and atom and averaged over about 0.1 eV, is highest (1.03) at the upper end of that range. Within 1.5 eV of the Fermi level it is lowest (0.12) at −0.25 eV."]}, "run_times": {"this_property": ["Our DFT code, r²SCAN single point with density of states (4 atoms, 10×10×10 k-mesh, 18×18×18 k-mesh for the density of states): 21 s on 4 vCPUs (AMD EPYC)."]}}